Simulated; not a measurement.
{"formula": "BaSm2CuO5", "space_group": "Pnma", "property": "the electronic and static permittivities, Born charges and optical vibrations at Γ", "method": {"name": "the dielectric response, starting from the crystal as relaxed in r²SCAN+D4", "program": "our DFT code", "run_in": "r²SCAN+D4, with HSE06's ε∞", "by_quantity": ["birefringence: HSE06, on the structure from r²SCAN+D4, of the electrons alone, at long wavelengths; in size", "electronic permittivity: HSE06, on the structure from r²SCAN+D4", "refractive index: HSE06, on the structure from r²SCAN+D4, of the electrons alone, at long wavelengths"], "in_general": "Perturbation theory gives the electronic permittivity and, except in most magnets, the Born charges. Where it can't take the ground state's functional, another stands in. Harmonic vibrations give the ions' part. Against measurements, r²SCAN's electronic permittivity was typically 5% off (HSE06's 2%), at worst 31% high or 66% low, and the top frequency 3%. Across 120 crystals, r²SCAN's static permittivity was typically 4% off below 20, and 21% above. Our DFT code gives the electrons' response and force constants. A repeat uses VASP. Our own scripts take slopes where runs give only forces or Berry phases, impose symmetry and sum rules, find the modes, and apply Gonze and Lee's formulas.", "caveats": ["Our PAW files hold the 4f electrons of Sm in the core, as those of a trivalent ion, so its 4f moments and levels are left out unless a method treats that shell by name."]}, "caution": "Some of these results are doubtful; see the notes after them.", "structure": {"cell": {"a": 12.339, "b": 5.745, "c": 7.274}, "sites": [["Ba", "4c", 0.0934, 0.25, 0.0683], ["Sm", "4c", 0.2116, 0.25, 0.6128], ["Sm", "4c", 0.4255, 0.25, 0.8953], ["Cu", "4c", 0.3393, 0.25, 0.2831], ["O", "4c", 0.4019, 0.25, 0.5749], ["O", "8d", 0.0671, 0.5111, 0.6685], ["O", "8d", 0.2275, 0.0082, 0.3494]], "relaxed_in": "r²SCAN+D4", "starting_structure": "a measured one from the Crystallography Open Database"}, "values": {"electronic_permittivity": "4.32 (in HSE06, on the structure from r²SCAN+D4)", "static_permittivity": 18.6, "refractive_index": "2.079 (in HSE06, on the structure from r²SCAN+D4)", "birefringence": "0.065 (in HSE06, on the structure from r²SCAN+D4)", "lowest_optical_vibration_at_Γ_in_cm⁻¹": "59 (in r²SCAN+D4)", "highest_vibration_at_Γ_without_the_longitudinal_shift_in_cm⁻¹": "597 (in r²SCAN+D4)", "highest_vibration_at_Γ_with_the_longitudinal_shift_in_cm⁻¹": 605}, "notes_on_the_results": {"notes": ["Our DFT code calculated the vibrations at Γ and the Born charges in r²SCAN+D4, from the forces and the Berry phases with atoms moved, for the relaxed crystal, in its magnetic order. Perturbation theory here doesn't take that functional with spin, so the electronic permittivity is HSE06's, on the same structure. The field's k-mesh was a little too coarse. So the response is corrected by half of the change that PBEsol+U shows from that mesh to a converged one, since HSE06's electronic permittivity changed by about that share in our tests. Uncorrected, its mean is 4.30. In our tests HSE06's electronic permittivity was 5% below the measured one in MnO, and 7 to 25% below PBEsol+U's in four oxides.", "Electronic permittivity ε∞, with the ions held: 4.43 along a, 4.37 along b and 4.16 along c, with a mean of 4.32. Well below the gap and above the vibrations, the mean gives a refractive index of 2.079, and the birefringence is 0.065.", "Born charges in e, as means over directions, with their range over an element's sites: Ba +2.79, Sm +3.81 to +4.16, Cu +1.65, O −2.66 to −2.41.", "Static permittivity, with the ions free and the cell held: 17.1 along a, 19.5 along b and 19.3 along c, with a mean of 18.6. Of the 14.3 that the ions add to the mean, 1.67 comes from the vibration at 83 cm⁻¹ (kinetic energy 60% Ba and 25% O), 1.53 from that at 264 cm⁻¹ (56% O, 26% Sm and 17% Cu) and 1.44 from that at 201 cm⁻¹ (48% O, 27% Cu and 25% Sm). The polar vibrations' mean frequency, weighted by what each adds and taken over inverse squares, is 142 cm⁻¹.", "Optical vibrations at Γ, without the longitudinal shift, run from 59 to 597 cm⁻¹, and number 105. The lowest one's kinetic energy is 68% Ba and 25% Sm, and the highest one's 100% O. With the field that a long polar wave brings, the highest frequency in any direction is 605 cm⁻¹.", "For comparison, the crystal was relaxed again and calculated wholly in PBEsol, with a U of 7 eV on Cu, without dispersion forces. Its volume there is 0.9% smaller. That gives a mean electronic permittivity of 5.37 and a static one of 21.6, with the lowest vibration at 55 cm⁻¹."], "on_the_method": {"caveats": ["Our DFT code calculated the vibrations at Γ and the Born charges in r²SCAN+D4, from the forces and the Berry phases with atoms moved, for the relaxed crystal, in its magnetic order. Perturbation theory here doesn't take that functional with spin, so the electronic permittivity is HSE06's, on the same structure. The field's k-mesh was a little too coarse. So the response is corrected by half of the change that PBEsol+U shows from that mesh to a converged one, since HSE06's electronic permittivity changed by about that share in our tests. Uncorrected, its mean is 4.30. In our tests HSE06's electronic permittivity was 5% below the measured one in MnO, and 7 to 25% below PBEsol+U's in four oxides."]}}, "run_times": {"this_calculation": ["Our DFT code, r²SCAN+D4 finite-difference Γ-point phonons with their ground state (36 atoms, 36 k-points, spin-polarised): 60 min on 16 vCPUs (AMD EPYC).", "Our DFT code, r²SCAN+D4 single point with Berry-phase polarisation, 33 runs (36 atoms, 60 k-points, spin-polarised): 3.3 to 8.5 min each on 16 vCPUs, summing to 2.8 h.", "Our DFT code, HSE06 single point (36 atoms, 12 k-points, spin-polarised): 11 min on 16 vCPUs (AMD EPYC).", "Our DFT code, HSE06 DFPT permittivity and Born charges with their ground state (36 atoms, 12 k-points, spin-polarised): 78 min on 32 vCPUs (Intel Xeon).", "Our DFT code, PBEsol+U single point, 2 runs (36 atoms, 16 k-points, spin-polarised): 59 to 93 s each on 4 vCPUs (AMD EPYC).", "Our DFT code, PBEsol+U single point, 2 runs (36 atoms, 105 k-points, spin-polarised): 66 to 74 s each on 16 vCPUs (AMD EPYC).", "Our DFT code, PBEsol+U search for the lowest filling of the orbitals (36 atoms, 6 k-points, spin-polarised, light settings): 31 s on 4 vCPUs (AMD EPYC).", "Our DFT code, PBEsol+U single point with band energies, 6 runs (36 atoms, 105 k-points, spin-polarised): from 72 s (bands at 18 k-points) to 5.4 min (bands at 60 k-points) on 16 vCPUs, summing to 15 min.", "Our DFT code, PBEsol+U DFPT permittivity and Born charges with their ground state, 2 runs (36 atoms, spin-polarised): 9.6 min (12 k-points) and 9.7 min (36 k-points, 144-point k-mesh for the field's response in a reduced basis) on 16 vCPUs.", "Our DFT code, PBEsol+U relaxation (36 atoms, 16 k-points, spin-polarised, 7 steps): 2.5 min on 16 vCPUs (AMD EPYC).", "Our DFT code, PBEsol+U DFPT Γ-point phonons, permittivity and Born charges with their ground state (36 atoms, 36 k-points, 144-point k-mesh for the field's response in a reduced basis, spin-polarised): 79 min on 16 vCPUs (AMD EPYC).", "Together these used 138 vCPU-hours."]}}